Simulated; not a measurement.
{"material": "I4/mmm TiH₂(101) on P6₃/mmc La(0001)", "family": "joints between two conductors", "design": {"substrate": "La", "film": "TiH2", "fit": 1}, "method": "One abrupt interface between two stoichiometric slabs in vacuum, at 0 K, with the film strained to the substrate. Indices are on the axes of each space group's standard setting. Each crystal was relaxed beforehand in r²SCAN+rVV10 in VASP. The learned potential PET-MAD ranked its faces and endings, and with D3 chose the arrangement, and but for magnetic metals and some other magnets set the film's thinning and inner displacements and each slab's far face, which DFT holds as they are. r²SCAN+rVV10 in our DFT code (PAW, 480 eV, dipole correction) relaxed up to 6 Å on each side of the interface, and the same atoms of each slab alone, for up to three pairs of endings. The values are those of the pair with the highest work of separation less the cost of its two cuts, which is the potential's less what the bare slabs gain in DFT.", "check_against_measurements": {"summary": "The works were compared with published values for 30 pairs. The 6 pairs of solid elements, whose values rest on estimated surface energies, were 0.27 J/m² off (root mean square), but the 24 of a metal on a carbide, nitride or boride, mostly measured as liquid drops and then raised by 28% (the median by which the solid metals' calculated surface energies exceed their liquids' measured surface tensions), were 1.3 J/m² too high on average, and their differences hardly beat predicting none (1.15 against 1.26 J/m²). The work functions of 41 faces, nearly all of elements, were 0.31 eV off, and 0.11 eV too low on average. Works between other compounds, and the distance, are unchecked. About a fifth of the library was added after this comparison: most of its magnets, ordered alloys and semimetals, every crystal of over 24 atoms, and those with Pr, Nd or a noble gas.", "properties": {"work of separation": {"bar": "missed, with an error in a change of 1.18 J/m², against a bar of 0.45 and 1.44 for predicting no change", "least_change_taken_as_resolved": "1.45 J/m²"}, "contact potential": {"bar": "missed, with an error in a change of 0.41 eV, against a bar of 0.30 and 0.82 for predicting no change", "least_change_taken_as_resolved": "0.45 eV"}}}, "warnings": ["Nothing tests how far the two crystals would react in time, or whether this interface could be grown. Other faces, endings or oxygen contents can give very different values."], "caution": "Some of these results are doubtful; see the notes after them.", "substrate": {"formula": "La", "space_group": "P6_3/mmc", "lattice_lengths_A": [3.75, 3.75, 11.956], "face": "(0001)", "cells_in_the_ending": 1, "outer_planes_before_relaxing": "La, La at 3.0 Å", "bare_work_function_eV": 3.4}, "film": {"formula": "TiH2", "space_group": "I4/mmm", "lattice_lengths_A": [3.194, 3.194, 4.168], "face": "(101)", "cells_in_the_ending": 1, "outer_planes_before_relaxing": "H, Ti at 0.6 Å, H at 1.3 Å, H at 2.5 Å", "on_the_relaxed_bare_face": "each element's outermost atom lies at a depth of 0.0 Å for H and 0.8 Å for Ti", "note": "The lattice lengths are the unstrained crystal's, and the bare levels the strained film's.", "bare_work_function_eV": 4.11}, "fit": "13 cells of TiH₂(101) on 9 of La(0001), with [17-1] along [11-20], in 109.6 Å² and 192 atoms; the film is strained by +2.9% and −2.3% in the plane and −0.3% along its normal", "values": {"work_of_separation_J_per_m2": 2.02, "shortest_distance_across_A": 2.37, "contact_potential_eV": 0.71}, "standard_errors": {}, "definitions": {"work_of_separation_J_per_m2": "The energy to part the interface into two relaxed slabs, with the film still strained.", "shortest_distance_across_A": "The shortest distance between an atom of the substrate and one of the film.", "contact_potential_eV": "The film's work function less the substrate's, on the bare faces that join."}, "search": ["the learned potential PET-MAD, with D3's dispersion, relaxed 32 placings, and has a work of separation of 1.75 J/m² for this one", "La ends, before relaxing and in one cell of its face, in La, La at 3.0 Å", "TiH₂ ends, before relaxing and in one cell of its face, in H, Ti at 0.6 Å, H at 1.3 Å, H at 2.5 Å"], "other_endings": [], "bonding": "shortest distance across 2.37 Å (H–La, the film's atom first); contacts within 1.17 times their covalent radii and 0.7 Å of both atoms' shortest: H–La 11.9 per nm² at 2.37–2.77 Å, Ti–La 3.6 per nm² at 2.97–3.19 Å", "structure": {"cell_A": [[11.251, 0.0, 0.0], [-5.625, 9.743, 0.0], [0.0, 0.0, 33.6]], "symbols": "La La La La La La La La La La La La La La La La La La La La La La La La La La La La La La La La La La La La H Ti H H Ti H H Ti H H Ti H H Ti H H Ti H H Ti H H Ti H H Ti H H Ti H H Ti H H Ti H H Ti H H Ti H H Ti H H Ti H H Ti H H Ti H H Ti H H Ti H H Ti H H Ti H H Ti H H Ti H H Ti H H Ti H H Ti H H Ti H H Ti H H Ti H H Ti H H Ti H H Ti H H Ti H H Ti H H Ti H H Ti H H Ti H H Ti H H Ti H H Ti H H Ti H H Ti H H Ti H H Ti H H Ti H H Ti H H Ti H H Ti H H Ti H H Ti H H Ti H", "substrate_atoms": 36, "positions_from_the_learned_potential_A": [[0.0, 2.16, 6.91], [-5.61, 9.73, 9.67], [0.06, 1.99, 12.81], [9.34, 2.18, 15.56], [-1.87, 5.41, 6.91], [-1.86, 3.24, 9.67], [-1.84, 5.19, 12.71], [7.61, 5.28, 15.49], [-3.75, 8.65, 6.91], [-3.74, 6.48, 9.67], [-3.76, 8.51, 12.74], [5.5, 8.49, 15.66], [3.75, 2.16, 6.91], [-1.86, 9.73, 9.67], [3.83, 1.98, 12.7], [2.14, 1.99, 15.64], [1.88, 5.41, 6.91], [1.89, 3.24, 9.67], [1.96, 5.22, 12.64], [0.26, 5.32, 15.34], [0.0, 8.65, 6.91], [0.01, 6.48, 9.67], [-0.03, 8.48, 12.67], [-1.74, 8.3, 15.33], [7.5, 2.16, 6.91], [1.89, 9.73, 9.67], [7.56, 2.02, 12.69], [5.52, 2.02, 15.45], [5.63, 5.41, 6.91], [5.64, 3.24, 9.67], [5.7, 5.3, 12.75], [3.74, 5.37, 15.42], [3.75, 8.65, 6.91], [3.76, 6.48, 9.67], [3.77, 8.55, 12.68], [1.78, 8.58, 15.32], [6.1, 2.4, 26.69], [6.53, 0.65, 25.92], [5.66, 4.14, 25.33], [6.55, 0.62, 24.08], [5.68, 4.11, 23.43], [6.12, 2.35, 22.82], [5.69, 4.08, 21.53], [6.12, 2.33, 20.9], [6.57, 0.58, 20.24], [6.11, 2.3, 18.99], [7.41, 3.52, 18.32], [5.71, 4.06, 17.5], [-0.4, 9.14, 26.69], [0.04, 7.39, 25.92], [4.8, 1.14, 25.33], [0.06, 7.36, 24.08], [4.82, 1.11, 23.43], [-0.37, 9.1, 22.82], [4.84, 1.08, 21.53], [-0.35, 9.07, 20.9], [0.07, 7.33, 20.21], [-0.34, 9.09, 18.98], [6.63, 0.56, 18.34], [4.89, 1.14, 17.62], [-1.26, 6.14, 26.69], [-0.83, 4.4, 25.92], [-1.69, 7.89, 25.33], [-0.81, 4.36, 24.08], [-1.67, 7.85, 23.43], [-1.24, 6.1, 22.82], [-1.64, 7.83, 21.53], [-1.22, 6.08, 20.91], [-0.82, 4.32, 20.25], [-1.21, 6.08, 18.99], [0.08, 7.34, 18.29], [-1.66, 7.9, 17.66], [9.12, 3.15, 26.69], [9.56, 1.4, 25.92], [-2.56, 4.89, 25.33], [9.58, 1.37, 24.08], [-2.54, 4.86, 23.43], [9.15, 3.1, 22.82], [-2.53, 4.84, 21.53], [9.14, 3.08, 20.92], [9.58, 1.32, 20.32], [9.12, 3.01, 19.03], [-0.91, 4.29, 18.35], [-2.6, 4.83, 17.62], [3.07, 1.65, 26.69], [-2.13, 9.64, 25.92], [2.64, 3.39, 25.33], [-2.11, 9.61, 24.08], [2.65, 3.36, 23.43], [3.09, 1.6, 22.82], [2.66, 3.34, 21.53], [3.11, 1.59, 20.94], [-2.08, 9.6, 20.25], [3.08, 1.63, 19.05], [4.36, 2.85, 18.33], [2.58, 3.28, 17.66], [-3.42, 8.39, 26.69], [-2.99, 6.64, 25.92], [1.77, 0.39, 25.33], [-2.97, 6.61, 24.08], [1.79, 0.36, 23.43], [-3.4, 8.35, 22.82], [1.81, 0.34, 21.54], [-3.36, 8.33, 20.94], [-2.95, 6.58, 20.27], [-3.28, 8.37, 19.04], [-2.05, 9.68, 18.35], [1.78, 0.39, 17.67], [6.96, 5.4, 26.69], [7.39, 3.65, 25.92], [6.53, 7.14, 25.33], [7.41, 3.61, 24.08], [6.55, 7.1, 23.43], [6.98, 5.35, 22.82], [6.58, 7.07, 21.54], [7.0, 5.32, 20.91], [7.42, 3.57, 20.24], [7.04, 5.3, 19.0], [-2.93, 6.62, 18.38], [6.6, 7.11, 17.59], [0.04, 0.9, 26.69], [6.1, 8.89, 25.92], [-0.39, 2.64, 25.33], [6.11, 8.86, 24.08], [-0.38, 2.61, 23.43], [0.06, 0.85, 22.82], [-0.38, 2.6, 21.54], [0.06, 0.83, 20.98], [6.14, 8.81, 20.37], [0.07, 0.78, 19.11], [1.29, 2.08, 18.49], [-0.43, 2.51, 17.64], [4.8, 7.64, 26.69], [5.23, 5.9, 25.92], [4.37, 9.39, 25.33], [5.25, 5.86, 24.08], [4.38, 9.35, 23.43], [4.82, 7.6, 22.82], [4.39, 9.3, 21.54], [4.83, 7.55, 20.94], [5.27, 5.81, 20.24], [4.91, 7.52, 19.04], [-5.03, 8.81, 18.51], [4.52, 9.25, 17.73], [3.93, 4.65, 26.69], [4.36, 2.9, 25.92], [3.5, 6.39, 25.33], [4.38, 2.86, 24.08], [3.52, 6.36, 23.43], [3.95, 4.6, 22.82], [3.51, 6.32, 21.53], [3.95, 4.58, 20.9], [4.4, 2.84, 20.24], [3.95, 4.6, 18.99], [5.33, 5.79, 18.33], [3.57, 6.23, 17.65], [8.26, 0.15, 26.69], [3.07, 8.14, 25.92], [7.83, 1.89, 25.33], [3.08, 8.11, 24.08], [7.85, 1.86, 23.43], [8.28, 0.1, 22.82], [7.85, 1.82, 21.53], [8.28, 0.05, 20.93], [3.11, 8.05, 20.25], [2.69, 9.72, 19.02], [9.61, 1.23, 18.44], [7.94, 1.77, 17.59], [1.77, 6.89, 26.69], [2.2, 5.15, 25.92], [1.34, 8.64, 25.33], [2.22, 5.11, 24.08], [1.36, 8.6, 23.43], [1.79, 6.85, 22.82], [1.36, 8.56, 21.53], [1.79, 6.83, 20.89], [2.22, 5.07, 20.24], [1.8, 6.8, 18.97], [3.19, 7.98, 18.35], [1.45, 8.54, 17.66], [0.9, 3.9, 26.69], [1.34, 2.15, 25.92], [0.47, 5.64, 25.33], [1.35, 2.12, 24.08], [0.49, 5.61, 23.43], [0.93, 3.85, 22.82], [0.5, 5.6, 21.53], [0.91, 3.85, 20.93], [1.36, 2.08, 20.36], [0.84, 3.84, 19.03], [2.17, 5.03, 18.34], [0.43, 5.53, 17.67]], "relaxed_positions_A": [[0.0, 2.16, 6.91], [-5.61, 9.73, 9.67], [0.04, 2.08, 12.77], [9.36, 1.02, 15.76], [-1.87, 5.41, 6.91], [-1.86, 3.24, 9.67], [-1.78, 5.29, 12.72], [7.5, 4.3, 15.64], [-3.75, 8.65, 6.91], [-3.74, 6.48, 9.67], [-3.71, 8.57, 12.73], [5.7, 7.49, 15.67], [3.75, 2.16, 6.91], [-1.86, 9.73, 9.67], [3.76, 2.1, 12.71], [2.05, 0.96, 15.7], [1.88, 5.41, 6.91], [1.89, 3.24, 9.67], [1.95, 5.36, 12.73], [0.05, 4.38, 15.66], [0.0, 8.65, 6.91], [0.01, 6.48, 9.67], [0.05, 8.58, 12.66], [-1.79, 7.47, 15.57], [7.5, 2.16, 6.91], [1.89, 9.73, 9.67], [7.56, 2.06, 12.75], [5.61, 0.98, 15.57], [5.63, 5.41, 6.91], [5.64, 3.24, 9.67], [5.71, 5.33, 12.75], [3.74, 4.33, 15.67], [3.75, 8.65, 6.91], [3.76, 6.48, 9.67], [3.8, 8.59, 12.76], [1.76, 7.54, 15.58], [5.94, 1.98, 26.95], [6.37, 0.24, 26.17], [5.51, 3.73, 25.59], [6.39, 0.2, 24.33], [5.53, 3.69, 23.68], [5.96, 1.94, 23.07], [5.66, 3.62, 21.77], [6.11, 1.86, 21.14], [6.57, 0.11, 20.49], [6.21, 1.8, 19.22], [7.49, 3.01, 18.57], [5.79, 3.6, 17.65], [-0.55, 8.73, 26.95], [-0.12, 6.98, 26.17], [4.64, 0.73, 25.59], [-0.1, 6.95, 24.33], [4.66, 0.7, 23.68], [-0.53, 8.68, 23.07], [4.81, 0.63, 21.77], [-0.37, 8.61, 21.14], [0.06, 6.85, 20.49], [-0.26, 8.57, 19.21], [6.72, 0.03, 18.58], [4.99, 0.61, 17.86], [-1.42, 5.73, 26.95], [-0.98, 3.98, 26.17], [-1.85, 7.48, 25.59], [-0.96, 3.95, 24.33], [-1.83, 7.44, 23.68], [-1.39, 5.68, 23.07], [-1.69, 7.38, 21.78], [-1.26, 5.62, 21.15], [-0.82, 3.86, 20.52], [-1.18, 5.56, 19.23], [0.16, 6.79, 18.57], [-1.57, 7.34, 17.92], [8.97, 2.73, 26.95], [9.4, 0.98, 26.17], [-2.71, 4.48, 25.59], [9.42, 0.95, 24.33], [-2.69, 4.44, 23.68], [8.99, 2.69, 23.07], [-2.57, 4.38, 21.78], [9.12, 2.61, 21.17], [9.59, 0.85, 20.56], [9.2, 2.52, 19.25], [-0.79, 3.77, 18.63], [-2.49, 4.29, 17.8], [2.91, 1.23, 26.95], [-2.28, 9.23, 26.17], [2.48, 2.98, 25.59], [-2.26, 9.2, 24.33], [2.5, 2.94, 23.68], [2.93, 1.19, 23.07], [2.63, 2.89, 21.78], [3.11, 1.14, 21.16], [-2.09, 9.13, 20.49], [3.2, 1.14, 19.23], [4.52, 2.37, 18.54], [2.78, 2.86, 17.72], [-3.58, 7.98, 26.95], [-3.15, 6.23, 26.17], [1.61, -0.02, 25.59], [-3.13, 6.2, 24.33], [1.63, -0.05, 23.68], [-3.56, 7.93, 23.07], [1.79, -0.11, 21.78], [-3.39, 7.87, 21.15], [-2.97, 6.11, 20.48], [-3.25, 7.84, 19.22], [-1.96, 9.14, 18.57], [1.93, -0.08, 17.89], [6.81, 4.98, 26.95], [7.24, 3.23, 26.17], [6.37, 6.73, 25.59], [7.26, 3.2, 24.33], [6.39, 6.69, 23.68], [6.83, 4.93, 23.07], [6.54, 6.63, 21.78], [6.97, 4.86, 21.14], [7.42, 3.1, 20.48], [7.07, 4.8, 19.22], [-2.89, 6.06, 18.56], [6.66, 6.57, 17.78], [-0.12, 0.48, 26.95], [5.94, 8.48, 26.17], [-0.55, 2.23, 25.59], [5.96, 8.45, 24.33], [-0.53, 2.19, 23.68], [-0.1, 0.44, 23.07], [-0.4, 2.13, 21.79], [0.07, 0.36, 21.18], [6.14, 8.36, 20.51], [0.23, 0.34, 19.26], [1.47, 1.68, 18.65], [-0.29, 2.06, 17.76], [4.64, 7.23, 26.95], [5.07, 5.48, 26.17], [4.21, 8.98, 25.59], [5.09, 5.45, 24.33], [4.23, 8.94, 23.68], [4.66, 7.18, 23.07], [4.37, 8.86, 21.79], [4.83, 7.11, 21.15], [5.26, 5.36, 20.48], [4.98, 7.07, 19.23], [-4.94, 8.34, 18.61], [4.57, 8.79, 17.76], [3.78, 4.23, 26.95], [4.21, 2.48, 26.17], [3.34, 5.98, 25.59], [4.23, 2.45, 24.33], [3.36, 5.94, 23.68], [3.8, 4.19, 23.07], [3.5, 5.88, 21.78], [3.95, 4.12, 21.15], [4.41, 2.38, 20.48], [4.04, 4.1, 19.22], [5.38, 5.31, 18.57], [3.66, 5.79, 17.74], [8.1, -0.26, 26.95], [2.91, 7.73, 26.17], [7.67, 1.48, 25.59], [2.93, 7.7, 24.33], [7.69, 1.44, 23.68], [8.13, -0.31, 23.07], [7.82, 1.36, 21.78], [8.28, -0.41, 21.17], [3.11, 7.59, 20.49], [2.8, 9.27, 19.24], [9.76, 0.76, 18.69], [8.03, 1.26, 17.85], [1.61, 6.48, 26.95], [2.05, 4.73, 26.17], [1.18, 8.23, 25.59], [2.06, 4.7, 24.33], [1.2, 8.19, 23.68], [1.64, 6.43, 23.07], [1.33, 8.11, 21.78], [1.78, 6.36, 21.15], [2.22, 4.61, 20.5], [1.89, 6.32, 19.22], [3.29, 7.51, 18.59], [1.52, 8.01, 17.91], [0.75, 3.48, 26.95], [1.18, 1.73, 26.17], [0.32, 5.23, 25.59], [1.2, 1.7, 24.33], [0.34, 5.19, 23.68], [0.77, 3.44, 23.07], [0.45, 5.14, 21.78], [0.91, 3.38, 21.17], [1.38, 1.63, 20.53], [0.97, 3.38, 19.25], [2.32, 4.58, 18.58], [0.54, 5.02, 17.91]], "largest_force_eV_per_A": 0.076}, "notes_on_the_results": {"warnings": ["The joined cell has rearranged, moving an atom of La in La by 2.3 Å, and another search could end elsewhere.", "Alone, the slab of La has rearranged, moving an atom of La by 2.1 Å, much as in the joined cell. Its bare levels are that slab's, and the work is measured against it."]}, "run_times": ["structure search with the learned potential PET-MAD and D3 (192 atoms): 546 s on 16 vCPUs (AMD EPYC).", "r²SCAN+rVV10 relaxation of a slab in our DFT code, 3 runs (156 to 192 atoms): 107 to 1,698 s each on 16 vCPUs (AMD EPYC).", "r²SCAN+rVV10 single point of a slab in our DFT code, 2 runs (156 to 192 atoms): 81 to 426 s each on 16 vCPUs (AMD EPYC, Intel Xeon).", "r²SCAN+rVV10 relaxation of a slab in our DFT code (36 atoms): 194 s on 16 vCPUs (AMD EPYC).", "r²SCAN+rVV10 single point of a slab in our DFT code (36 atoms): 153 s on 16 vCPUs (AMD EPYC)."]}